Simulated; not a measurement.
{"formula": "KOs2O6", "space_group": "Fd-3m", "property": "Mössbauer parameters", "of": {"nucleus": "189Os"}, "method": {"name": "r²SCAN", "program": "dft", "known_error": "These runs use the DFT code's usual PAW data, as the ground state did."}, "notes": ["The parameters are for atoms at rest. Velocities are for the γ ray of 36.2 keV. The coupling is eQVzz, for the ground level's tabulated quadrupole moment Q of +860 mb (Stone, IAEA, INDC(NDS)-0833, 2021).", "The hyperfine field rests on the calculated magnetic order, leaves out its orbital and dipolar parts, which can be as large, and isn't given as a value. It has hardly been tested at this nucleus, and may be several times off.", "The isomer shift is against a source of ¹⁸⁹Ir, from the density at the nucleus by a straight line that is fitted to the measured shifts of 5 sites. So few sites, none of them in an alloy, make the known error itself unsure, and three of them are complex ions, which we calculated in salts of our own choice. We haven't compared this nucleus's calculated couplings with measured ones.", "Spin–orbit coupling is left out, which can move the gradients at and beside Os. In our tests it moved some heavy elements' by next to nothing, and Bi's in Bi₂Se₃ by over half.", "The gradients are those of the magnetic state, whose order, uneven filling of the orbitals or slight distortion can give a site a gradient or an asymmetry that the structure's symmetry forbids.", "The gradient at Os depends on how its open d shell is filled, which spin–orbit coupling, left out here, can change. In our tests on four salts of Fe with nearly degenerate d orbitals, the splittings were mostly 1.6 to 3 times too large.", "The remaining notes are on the crystal's structure and ground state.", "A real form can lie above another if it is made at high pressure or temperature. DFT can also misrank two forms, as r²SCAN puts rutile above anatase, and hcp Co above bcc.", "Without a U, r²SCAN can turn an insulating oxide or halide with moments into a metal.", "The magnetic orders were compared without spin–orbit coupling, which is strong on Os, and can change which is lowest.", "r²SCAN can give a metal moments that are too large, or that the real one lacks, and can choose the wrong order."], "caution": "The crystal's structure or ground state is in some doubt; see the notes after the results.", "values": {"sites": {"Os": {"isomer_shift_mm_per_s": -0.41, "quadrupole_coupling_mm_per_s": -5.22, "Vzz_1e21_V_per_m2": -7.34, "asymmetry": 0.28, "Vzz_axis": "along ⟨111⟩", "contact_hyperfine_field_T": null}}}, "structure": {"origin_choice": 2, "cell": {"a": 10.088}, "sites": [["K", "8a", 0.125, 0.125, 0.125], ["Os", "16d", 0.5, 0.5, 0.5], ["O", "48f", 0.433, 0.125, 0.125]], "relaxed_in": "r²SCAN", "starting_structure": "a measured one from the Crystallography Open Database"}, "ground_state": {"method": "r²SCAN", "program": "dft", "energy_above_hull_meV_per_atom": 20, "magnetic_order": "antiferromagnetic"}, "notes_on_the_results": {"notes": ["At Os the calculation gives a contact hyperfine field of size 52.4 T.", "By Löwdin's projections in the DFT code, Os's d orbitals hold 5.70 electrons, and dxy + dx²−y² − (dxz + dyz)/2 − dz² is −0.08, with z along the axis of Vzz. These counts move charge from anions to cations, so they compare only between sites with like neighbours, and to about 0.03 electron. A positive imbalance makes Vzz more positive, but uneven p orbitals, which aren't counted, often outweigh it.", "The remaining notes are on the crystal's structure and ground state.", "The crystal lies 20 meV per atom above another structure of this formula, one from the Materials Project in space group P-1.", "In its magnetic order, a distortion shifts atoms by up to 0.09 Å, which is averaged out in the structure that is given.", "Spin–orbit coupling takes the ground state's density of states at the Fermi level from 0.25 to 0.33 per eV per atom."]}, "run_times": {"this_property": ["r²SCAN single point with electric field gradients (36 atoms, 192 k-points, spin-polarised): 35 s on 16 vCPUs (Intel Xeon).", "r²SCAN single point with electric field gradients on a coarser k-mesh as a check (36 atoms, 96 k-points, spin-polarised): 3.1 min on 4 vCPUs (Intel Xeon).", "r²SCAN single point (36 atoms, 245 k-points, spin-polarised): 2.4 min on 16 vCPUs (AMD EPYC).", "Together these used 60 vCPU-minutes."]}}